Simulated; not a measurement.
{"formula": "VO2", "space_group": "P4_2/mnm", "property": "infrared spectrum", "method": {"name": "PBEsol+U (U = 2.4 eV on V), from the harmonic vibrations at Γ and the Born charges", "program": "dft", "known_error": "In our tests of r²SCAN on 200 measured infrared and Raman lines of 41 crystals, half of the frequencies were within 1.6% and nine in ten within 7%, soft ones worst, but no intensity was compared with a measurement; none of those tests was in PBEsol+U."}, "notes": ["By symmetry, the optical modes are A1g + B1g + B2g + Eg, seen in Raman spectra alone; A2u + 3Eu, seen in infrared spectra alone; and A2g + 2B1u, seen in neither.", "The lines are at their harmonic, transverse frequencies, and a negative one is imaginary. Stability away from Γ wasn't calculated. Intensities are areas, averaged over directions and for a mole of the formula as it's written. A relative one has the largest as 100, and is null where symmetry forbids the line. Brackets give the direction of the field that is absorbed. Only the main shares of the kinetic energy are given. A line with no motion named may still stretch bonds.", "The remaining notes are on the crystal's structure and ground state.", "A measured crystal that otherwise matches it is reported with a distortion to a lower symmetry, which the calculated one lacks.", "r²SCAN+U can choose the wrong magnetic order, or give one to a crystal that really has none.", "A U can give moments to a compound with one d electron that really has none, as it does the metal SrVO₃, and VO₂, whose ions really pair."], "caution": "Some of these results are doubtful; see the notes after them.", "values": {"infrared_active_lines": 4, "strongest_line_cm-1": null, "as_calculated_for_the_unstable_structure": {"strongest_line_cm-1": null, "its_intensity_km_per_mol": null, "total_intensity_km_per_mol": 9420, "highest_polar_longitudinal_frequency_cm-1": 769, "lines": [{"frequency_cm-1": -150, "symmetry": "Eu (⊥ c)", "relative_intensity": 100, "raman_active": false, "kinetic_energy": "O 61%, V 39%"}, {"frequency_cm-1": 134, "symmetry": "B1u", "relative_intensity": null, "raman_active": false, "kinetic_energy": "V 88%"}, {"frequency_cm-1": 144, "symmetry": "A2u (∥ c)", "relative_intensity": 40, "raman_active": false, "kinetic_energy": "O 61%, V 39%", "motion": "stretches V–O"}, {"frequency_cm-1": 155, "symmetry": "B1g", "relative_intensity": null, "raman_active": true, "kinetic_energy": "O 100%"}, {"frequency_cm-1": 405, "symmetry": "Eu (⊥ c)", "relative_intensity": 9, "raman_active": false, "kinetic_energy": "V 77%, O 23%"}, {"frequency_cm-1": 423, "symmetry": "A2g", "relative_intensity": null, "raman_active": false, "kinetic_energy": "O 100%"}, {"frequency_cm-1": 465, "symmetry": "B1u", "relative_intensity": null, "raman_active": false, "kinetic_energy": "O 88%", "motion": "stretches V–O"}, {"frequency_cm-1": 467, "symmetry": "Eg", "relative_intensity": null, "raman_active": true, "kinetic_energy": "O 100%"}, {"frequency_cm-1": 475, "symmetry": "Eu (⊥ c)", "relative_intensity": 26, "raman_active": false, "kinetic_energy": "O 77%, V 23%"}, {"frequency_cm-1": 520, "symmetry": "A1g", "relative_intensity": null, "raman_active": true, "kinetic_energy": "O 100%", "motion": "stretches V–O"}, {"frequency_cm-1": 799, "symmetry": "B2g", "relative_intensity": null, "raman_active": true, "kinetic_energy": "O 100%", "motion": "stretches V–O"}]}}, "structure": {"cell": {"a": 4.44, "c": 2.991}, "sites": [["V", "2a", 0, 0, 0], ["O", "4f", 0.2982, 0.2982, 0]], "relaxed_in": "r²SCAN+U (U = 1 eV on V)", "starting_structure": "a calculated one from the Materials Project"}, "ground_state": {"method": "r²SCAN+U", "program": "dft", "energy_above_hull_meV_per_atom": 0, "magnetic_order": "ferromagnetic"}, "notes_on_the_results": {"notes": ["Perturbation theory here doesn't take r²SCAN+U with spin, so the crystal was relaxed again in PBEsol+U, with a U of 2.4 eV on V. These results are for that crystal, and the structure that is given is the one from which it began. The new cell is 0.4% smaller, and its gap on the k-mesh is 0.52 eV.", "The mode at 150i cm⁻¹ would give the strongest line if its frequency were real. No line or strength counts as a value, since the structure is unstable.", "The Born charges, as means over directions and each element's atoms, are 7.35 for V and −3.68 for O.", "An imaginary frequency means that in PBEsol+U the crystal would distort along that vibration. Moving the atoms along the vibration at 150i cm⁻¹ would lower the space group to Amm2 or Pmn2_1, or further, depending on how its components are combined."]}, "run_times": {"this_property": ["PBEsol+U single point, 10 runs (6 atoms, spin-polarised): from 1 s (90 k-points, light settings) to 24 s (144 k-points) on 4 vCPUs (AMD EPYC), summing to 70 s.", "PBEsol+U search for the lowest filling of the orbitals, 2 runs (6 atoms, 54 k-points, spin-polarised, light settings): 1 to 13 s each on 4 vCPUs (AMD EPYC).", "PBEsol+U relaxation (6 atoms, 300 k-points, spin-polarised, 6 steps): 13 s on 4 vCPUs (AMD EPYC).", "PBEsol+U single point with band energies, 2 runs (6 atoms, 648 k-points, spin-polarised): 7 s (bands at 215 k-points) and 12 s (bands at 26 k-points) on 4 vCPUs (AMD EPYC).", "PBEsol+U DFPT Γ-point phonons, permittivity and Born charges with their ground state (6 atoms, 648 k-points, 2,592-point k-mesh for the field's response in a reduced basis, spin-polarised): 86 s on 16 vCPUs (AMD EPYC).", "Together these used 31 vCPU-minutes."]}}